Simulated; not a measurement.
{"formula": "ZnNi9O10", "space_group": "P-1", "property": "lattice thermal conductivity", "of": {"temperature_K": 600}, "method": {"name": "the phonons' Boltzmann equation with three-phonon, four-phonon and isotope scattering but none by spins, and wave-like tunnelling between branches, on forces from r²SCAN+U", "program": "The DFT code, phono3py 4.13 and FourPhonon 1.3, with our own scripts for the force constants", "known_error": "In our test of r²SCAN near 300 K on 7 crystals with such strongly damped phonons, it was typically a factor of 1.4 from the measured value, and mostly too low. None of those was a metal or a magnet, or held hydrogen."}, "notes": ["The crystal is taken as perfectly ordered, and any mixing of its elements on one kind of site, as in a solid solution, would usually lower the conductivity, and greatly if their masses differ widely.", "The conductivity is a mean over directions, for the perfect lattice as it is at 0 K, whether or not that survives to this temperature.", "The force constants were fitted to the forces in 70 randomly displaced supercells, with Born charges found by perturbation theory with PBEsol+U, on the crystal as relaxed in that, with a U of 6.2 eV on Ni.", "The forces are those of the antiferromagnetic state that was calculated, at 0 K. Heat that the spins carry is left out, and so is their scattering of phonons. That scattering would lower the lattice's part, above all where the spins are disordered. In our test at 300 K, MnF₂, MnO and MnTe, and NiO and Fe₂O₃ with a U, came out at 0.7 to 1.4 times their measured conductivities, but Cr₂O₃ at 3.4 times.", "The strongest bonds set the cubic forces' share, which says little of a loosely held atom.", "The carriers' medians are weighted by the heat that each mode carries, and that of the free path needn't be the product of the other two. These medians follow whichever modes still carry the heat, so more scattering can raise them.", "Branches are counted from the lowest at each wavevector.", "The phonons' mesh has 343 wavevectors, and a listed mode's share of the heat is that of all its equivalent wavevectors together. The modes nearest Γ also stand for the longer waves that the mesh misses, so their shares, and those of the lowest frequencies, depend on the mesh.", "Tunnelling between branches is in the conductivity, and is left out of the shares of the heat and of the medians.", "This cell is nearly made up of copies of a smaller one, whose branches it folds together, so tunnelling's share isn't settled. In our test, on structures that a learned potential relaxed and with its forces, practically pure MgO, Si and AlN in cells of 16 to 64 atoms got 11 to 25% less conductivity than in their own cells, and up to 22% of it counted as tunnelling, against under 1%.", "An element's sites are numbered in the order in which the structure lists them.", "The heat capacity and the diffusivity too are the vibrations' alone.", "Wavevectors q are in the reciprocal axes of the conventional cell.", "The remaining notes are on the crystal's structure and ground state.", "In our tests on oxides of divalent Mn or Ni, the gap in r²SCAN with a U was mostly too narrow, by up to 1.8 eV.", "r²SCAN+U can choose the wrong magnetic order, or give one to a crystal that really has none."], "caution": "Some of these results are doubtful; see the notes after them.", "structure": {"cell": {"a": 5.135, "b": 5.924, "c": 6.625, "alpha": 77.18, "beta": 75.09, "gamma": 73.28}, "sites": [["Zn", "1a", 0, 0, 0], ["Ni", "1c", 0, 0.5, 0], ["Ni", "2i", 0.2005, 0.3002, 0.5996], ["Ni", "2i", 0.2005, 0.7995, 0.6001], ["Ni", "2i", 0.3989, 0.6, 0.2005], ["Ni", "2i", 0.3997, 0.1002, 0.2005], ["O", "1f", 0.5, 0, 0.5], ["O", "1h", 0.5, 0.5, 0.5], ["O", "2i", 0.0997, 0.4003, 0.2999], ["O", "2i", 0.1004, 0.8993, 0.3023], ["O", "2i", 0.3017, 0.6982, 0.8987], ["O", "2i", 0.3025, 0.2012, 0.8994]], "relaxed_in": "r²SCAN+U (U = 2.4 eV on Ni)", "starting_structure": "a calculated one from the Materials Project"}, "values": {"conductivity_W_per_m_K": 9.7, "conductivity_by_axis_W_per_m_K": {"a": 10, "b": 9.9, "c": 8.8}, "principal_conductivities_W_per_m_K": [8.8, 9.3, 11], "isotopically_pure_conductivity_W_per_m_K": 9.8, "conductivity_in_100_nm_grains_W_per_m_K": 6.8, "conductivity_by_axis_within_one_100_nm_grain_W_per_m_K": {"a": 7.0, "b": 6.7, "c": 6.6}, "frequency_below_which_heat_is_carried_in_100_nm_grains_cm-1": {"50%": 113, "90%": 282}, "percent_of_heat_by_the_lowest_three_branches_in_100_nm_grains": 64, "lattice_thermal_diffusivity_mm2_per_s": 2.3, "isochoric_heat_capacity_MJ_per_m3_K": 4.26, "heat_carriers": {"median_free_path_nm": 36, "median_speed_km_per_s": 3.6, "median_lifetime_ps": 8.5, "percent_of_heat_capacity_that_carries_half_the_heat": 0.66}, "frequency_below_which_heat_is_carried_cm-1": {"50%": 84, "90%": 254}, "percent_of_heat_by_frequency_cm-1": {"0 to 50": 19, "50 to 100": 39, "100 to 150": 19, "150 to 200": 5, "200 to 250": 7, "250 to 300": 5, "300 to 350": 1, "over 350": 4}, "percent_of_heat_by_branch": {"1": 39, "2": 17, "3": 20, "4": 2, "5": 2, "6": 1, "7 to 60": 21}, "modes_that_carry_the_most_heat": [{"branch": 1, "at": "q = (1/7, 1/7, 0)", "equivalent_wavevectors": 2, "frequency_cm-1": 41, "speed_km_per_s": 3.6, "lifetime_ps": 130, "percent_of_heat": 4.8}, {"branch": 2, "at": "q = (1/7, 1/7, 0)", "equivalent_wavevectors": 2, "frequency_cm-1": 42, "speed_km_per_s": 3.6, "lifetime_ps": 120, "percent_of_heat": 4.3}, {"branch": 3, "at": "q = (0, 1/7, 0)", "equivalent_wavevectors": 2, "frequency_cm-1": 60, "speed_km_per_s": 7.0, "lifetime_ps": 18, "percent_of_heat": 2.4}, {"branch": 3, "at": "q = (1/7, 0, 0)", "equivalent_wavevectors": 2, "frequency_cm-1": 70, "speed_km_per_s": 6.9, "lifetime_ps": 15, "percent_of_heat": 2.3}, {"branch": 1, "at": "q = (0, 1/7, 2/7)", "equivalent_wavevectors": 2, "frequency_cm-1": 59, "speed_km_per_s": 3.6, "lifetime_ps": 63, "percent_of_heat": 1.6}, {"branch": 3, "at": "q = (0, 0, 1/7)", "equivalent_wavevectors": 2, "frequency_cm-1": 54, "speed_km_per_s": 7.2, "lifetime_ps": 13, "percent_of_heat": 1.6}, {"branch": 1, "at": "q = (1/7, −1/7, 1/7)", "equivalent_wavevectors": 2, "frequency_cm-1": 59, "speed_km_per_s": 3.6, "lifetime_ps": 57, "percent_of_heat": 1.5}, {"branch": 1, "at": "q = (1/7, 0, 0)", "equivalent_wavevectors": 2, "frequency_cm-1": 37, "speed_km_per_s": 3.8, "lifetime_ps": 34, "percent_of_heat": 1.5}], "heat_capacity_weighted_anharmonic_linewidth_percent_of_frequency": 4.2, "cubic_forces_at_classical_thermal_displacements_percent_of_harmonic": 24, "four_phonon_percent_of_heat_carrying_phonons_scattering": 13, "tunnelling_percent_of_conductivity": null}, "ground_state": {"method": "r²SCAN+U", "program": "dft", "energy_above_hull_meV_per_atom": 13, "magnetic_order": "antiferromagnetic"}, "notes_on_the_results": {"notes": ["The direction of the lowest principal value lies 10° from c.", "The conductivity would be 14% higher without four-phonon scattering, and unchanged in the relaxation-time approximation.", "Our own correction for the longest sound waves, which phono3py's mesh samples poorly, gives 13% of the conductivity.", "The grains' walls are taken to scatter every phonon. The conductivity in grains includes 1.1 W/(m K) of tunnelling, which was calculated again with the walls' scattering added to the modes' widths. The values by axis within one grain include tunnelling.", "Tunnelling isn't calculated again for the mean values without four-phonon scattering and with one isotope of each element, but is held at 1.1 W/(m K).", "By the fitted force constants, the lowest optical mode at Γ is 153 cm⁻¹, moving the atoms mostly along b, with 55% of its kinetic energy on Zn and 38% on Ni (14% on Ni2 and 11% on Ni3); and the lowest mode of the waves that double the cell, at q = (0, 0, 1/2), is 95 cm⁻¹, moving the atoms mostly along b, with 59% of its kinetic energy on Ni (19% on Ni4 and 18% on Ni5), 24% on Zn and 17% on O. A mode can be low because its atoms are heavy, so these shares needn't show which atom is held most loosely.", "At 600 K its phonons are strongly damped. Heat then also shifts their frequencies, which is left out, and can change the value by a third or more.", "A separate calculation of its harmonic spectrum, by frozen waves, found no imaginary mode at its own wavevectors."]}, "run_times": {"this_property": ["Drawing of randomly displaced supercells: 6 s on 4 vCPUs (Intel Xeon).", "r²SCAN+U single point, 74 runs (spin-polarised): from 38 s (160 atoms, 2 k-points) to 4.2 min (200 atoms, 6 k-points) on 16 vCPUs (AMD EPYC), summing to 1.8 h.", "PBEsol+U single point, 2 runs (40 atoms, spin-polarised): 20 s (32 k-points) and 78 s (120 k-points) on 16 vCPUs (AMD EPYC).", "PBEsol+U relaxation (40 atoms, 32 k-points, spin-polarised, 5 steps): 29 s on 16 vCPUs (AMD EPYC).", "PBEsol+U single point with band energies, 2 runs (40 atoms, 120 k-points, spin-polarised): 60 s (bands at 22 k-points) and 1.9 min (bands at 110 k-points) on 16 vCPUs (AMD EPYC).", "PBEsol+U DFPT permittivity and Born charges with their ground state (40 atoms, 48 k-points, further k-points of its own for the field's response, spin-polarised): 5.3 min on 16 vCPUs (AMD EPYC).", "phono3py and FourPhonon, phonon Boltzmann transport with three-phonon scattering and randomly sampled four-phonon processes, after a fit of force constants to given forces (20 atoms, 343 three-phonon q-points): 12 min on 16 vCPUs (Intel Xeon).", "Together these used 34 vCPU-hours."]}}